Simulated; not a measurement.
{"material": "amorphous SiO₂/largely crystalline HfO₂ with an oxide layer of 50% La and 50% Lu, at 3.6×10¹⁴ cations/cm²", "family": "thinner and thicker dipole layers between amorphous silica and largely crystalline hafnia", "design": {"dopant": "Lu", "codopant": "La", "share": 50, "cations": 4}, "added_cations_1e14_per_cm2": {"La": 1.81, "Lu": 1.81}, "method": "Learned potentials made this structure. NEP89 quenched the two films, and PET-MAD relaxed them, and then, with every mass set to 25 u, melted the middle of the stack at 5000 K, held it at 3200 K for 4.5 ps, cooled it to 1400 K in 9 ps and then to 100 K, and relaxed it. r²SCAN at 500 eV (PAW, Γ point, dipole correction) then relaxed it for up to 12 steps, towards 0.12 eV/Å. Atoms tagged 0 stayed where the potentials put them, and those tagged 2 moved as one body. The undoped stacks' and crystalline oxides' values were calculated beforehand in the DFT code, with the same PAW files. A threshold shift is the vacuum step of a blank, which is the same stack with a layer of HfO₂, less this stack's. The blank's layer has as many cations as this one. What HSE06 adds to the blank is taken from a blank with eight. No cell was tested for whether bonds still join the silica to the hafnia.", "check_against_measurements": "At this dose the method failed its check. With La, Al and Y, mean shifts from the blank were 0.165 V off, where predicting no shift gives 0.166, though the three came out in the measured order. From the stack with no layer, which wasn't the check's zero, they were 0.05 V off. The measured values were interpolated or scaled from other doses, and the other elements and quantities are unchecked at this one. Measured with La alone, in other stacks: −55 mV for each 10¹⁴/cm² (Suarez-Segovia et al., IEEE Electron Device Letters), and −0.35 V from a cap of unknown dose (Sato et al., VLSI Symposium 2008). No measured shift was compared for Lu.", "limits": "There is no silicon channel, gate metal or fixed charge, and the layer was put at the interface by hand. The potentials have no explicit long-range electrostatics. PET-MAD's energies favour large dipoles more than r²SCAN's do, so it probably exaggerates differences between layers. The slab's free faces can set its gap. The melt's height is fixed by an assumed volume for each oxide, which the added thickness mostly repeats.", "note": "This is one small glass. Its step scatters from glass to glass by 0.6 to 1.2 V, depending on the layer, so only the mean of many is a prediction. A state's shares are as the DFT code divides it among the atoms, and another division would give other shares.", "zero_of_the_shifts": "The blank only adds HfO₂ to HfO₂, which should shift nothing, yet its vacuum step lies 0.21 ± 0.05 V from that of the stack with no layer, for an unknown cause. So the zero of these shifts is unsure by about that much, and those from the blank were mostly more negative than the measured ones.", "threshold_shift_of_all_cells_V": {"mean": -0.319, "standard_error": 0.07, "cells": 128, "mean_from_the_stack_with_no_layer": -0.106}, "r2SCAN": {"vacuum_step_hafnia_less_silica_eV": -1.473, "slab_gap_eV": 3.976, "highest_filled_state_shares": {"O": 0.91, "Si": 0.0, "Hf": 0.02, "La": 0.02, "Lu": 0.04}, "lowest_empty_state_shares": {"O": 0.44, "Si": 0.0, "Hf": 0.56, "La": 0.0, "Lu": 0.0}, "threshold_shift_V": -0.369, "largest_force_left_eV_per_angstrom": 0.09, "dopants": {"La": {"effective_coordination_number": 5.39, "oxygen_bond_angstrom": 2.443, "share_of_its_oxygens_on_Si": 0.55, "share_of_its_oxygens_on_Hf": 0.64}, "Lu": {"effective_coordination_number": 5.22, "oxygen_bond_angstrom": 2.235, "share_of_its_oxygens_on_Si": 0.18, "share_of_its_oxygens_on_Hf": 0.91}}, "Si_O_Si_bridges": 43, "oxygens_on_one_Si": 10, "O_O_bonds": 0}, "structure_from_the_learned_potentials": {"cell_angstrom": [10.5, 10.5, 28.0], "elements": "O Si O Si O O O Si Si Si Si O O O O O O O Si O O O O O O O O Si Si O O O Si Si Si Si O O O O O Si O Si Si O O Si O O O Si Si Si O O Si O O O O O O O O O O Si Si O O Si O O O Hf Hf O O O O Hf Hf O O Hf O O O Hf Hf O Hf O O O O O O Hf Hf Hf O Hf Hf O O O O O O O O O Hf Hf Hf O O O O Hf Hf O O O Hf O O Hf O Hf Hf O Hf O O O O Hf O O O O O O La O O O Lu Lu La O", "tags": "0001110010001000011100110010001011000011000011100001111111001111101111101221112211222212211111211122221112111111111222212222221111212121221222221111111111", "positions_angstrom": [[5.39, 8.342, 5.886], [2.246, 3.444, 5.97], [2.34, 6.485, 7.954], [3.778, 7.751, 11.105], [9.2, 5.19, 10.796], [3.686, 8.391, 12.584], [1.194, 2.421, 5.253], [0.856, 8.887, 6.469], [7.814, 4.497, 10.151], [4.861, 2.137, 6.585], [2.404, 6.354, 6.325], [0.125, 1.775, 7.578], [9.486, 9.805, 10.466], [1.341, 10.381, 6.031], [5.27, 7.155, 8.202], [6.27, 3.005, 6.597], [5.158, 4.375, 8.445], [3.273, 3.738, 10.034], [1.624, 1.173, 11.329], [2.719, 5.756, 14.58], [3.773, 2.955, 5.678], [7.704, 4.504, 8.481], [2.524, 2.452, 18.02], [1.413, 5.139, 11.187], [3.962, 6.274, 5.957], [1.108, 8.76, 8.066], [2.469, 8.06, 10.171], [6.443, 4.4, 7.45], [5.823, 9.786, 6.5], [7.312, 9.922, 5.911], [7.17, 0.433, 10.222], [1.628, 7.661, 5.73], [3.392, 4.374, 14.174], [6.871, 1.831, 10.98], [0.986, 2.712, 8.558], [5.941, 8.342, 9.058], [6.418, 5.698, 6.458], [5.719, 9.681, 8.129], [9.673, 8.011, 12.4], [8.852, 1.963, 14.57], [4.353, 1.982, 8.136], [0.433, 1.247, 6.074], [5.031, 0.62, 6.027], [8.786, 10.09, 6.464], [9.854, 9.533, 12.018], [5.123, 8.37, 10.446], [3.872, 6.14, 11.151], [1.553, 7.498, 8.968], [9.752, 8.802, 6.201], [9.444, 0.815, 5.612], [1.853, 4.984, 5.635], [1.171, 2.489, 13.88], [0.178, 5.212, 10.158], [2.997, 4.792, 11.235], [0.876, 10.236, 11.954], [3.064, 0.741, 11.888], [7.871, 0.942, 13.748], [5.468, 2.44, 10.456], [0.121, 3.906, 9.205], [8.699, 10.322, 8.079], [7.509, 8.396, 9.465], [6.749, 5.32, 10.992], [3.375, 4.054, 12.594], [0.267, 6.659, 9.444], [1.431, 1.663, 9.79], [2.088, 3.343, 7.569], [1.034, 2.386, 12.267], [8.205, 9.892, 9.534], [4.566, 3.114, 9.293], [7.99, 2.924, 10.582], [4.606, 2.126, 16.615], [5.295, 6.881, 6.6], [0.572, 6.034, 17.044], [7.737, 0.561, 22.743], [7.409, 9.311, 20.93], [0.471, 2.329, 18.401], [2.682, 1.357, 16.168], [7.185, 0.224, 15.026], [10.178, 0.566, 22.692], [4.88, 9.318, 20.734], [7.257, 3.2, 16.507], [9.062, 3.832, 15.449], [1.046, 4.061, 21.219], [2.486, 4.06, 22.745], [4.927, 7.566, 22.692], [8.883, 5.811, 22.319], [3.671, 5.045, 17.342], [7.737, 4.061, 22.747], [2.16, 2.311, 20.931], [4.365, 1.974, 18.713], [5.405, 4.217, 16.674], [8.93, 10.432, 13.028], [2.178, 5.921, 18.183], [5.676, 3.543, 18.684], [2.487, 0.56, 22.745], [0.982, 4.31, 19.1], [1.626, 8.461, 14.36], [6.129, 8.585, 16.702], [7.409, 2.313, 20.932], [3.631, 5.811, 22.32], [3.632, 9.31, 22.318], [6.296, 4.063, 21.22], [9.685, 3.772, 17.346], [9.526, 5.401, 18.665], [7.585, 7.337, 16.102], [2.159, 9.311, 20.93], [6.191, 0.938, 18.689], [6.136, 5.984, 16.539], [8.453, 6.759, 17.875], [3.611, 0.062, 17.835], [4.898, 4.367, 14.725], [8.259, 4.067, 19.386], [3.772, 10.386, 15.072], [1.352, 7.564, 19.19], [7.612, 2.519, 18.36], [1.046, 0.561, 21.219], [8.883, 2.312, 22.32], [10.178, 4.067, 22.689], [10.132, 2.318, 20.735], [0.693, 1.725, 16.537], [7.738, 7.561, 22.744], [1.047, 7.562, 21.217], [8.882, 9.311, 22.319], [2.487, 7.56, 22.743], [10.131, 9.32, 20.733], [10.13, 5.82, 20.733], [2.093, 9.345, 18.479], [9.35, 8.516, 15.752], [0.9, 9.604, 16.911], [0.744, 7.814, 15.942], [2.159, 5.81, 20.93], [2.637, 9.906, 13.415], [6.296, 7.561, 21.219], [1.125, 0.507, 19.151], [6.296, 0.561, 21.218], [6.541, 7.438, 14.25], [7.409, 5.81, 20.933], [10.178, 7.566, 22.69], [9.086, 1.207, 17.941], [3.632, 2.31, 22.321], [4.882, 2.317, 20.736], [4.927, 4.065, 22.692], [4.928, 0.563, 22.691], [4.88, 5.82, 20.735], [6.907, 1.583, 12.604], [2.637, 2.937, 14.674], [4.409, 7.216, 15.243], [1.338, 0.911, 14.384], [2.667, 7.715, 17.082], [0.241, 3.68, 14.385], [5.622, 0.031, 16.442], [9.639, 0.252, 16.077], [7.865, 6.592, 12.647], [8.517, 5.62, 14.891]]}, "structure_after_r2SCAN": {"cell_angstrom": [10.5, 10.5, 28.0], "elements": "O Si O Si O O O Si Si Si Si O O O O O O O Si O O O O O O O O Si Si O O O Si Si Si Si O O O O O Si O Si Si O O Si O O O Si Si Si O O Si O O O O O O O O O O Si Si O O Si O O O Hf Hf O O O O Hf Hf O O Hf O O O Hf Hf O Hf O O O O O O Hf Hf Hf O Hf Hf O O O O O O O O O Hf Hf Hf O O O O Hf Hf O O O Hf O O Hf O Hf Hf O Hf O O O O Hf O O O O O O La O O O Lu Lu La O", "tags": "0001110010001000011100110010001011000011000011100001111111001111101111101221112211222212211111211122221112111111111222212222221111212121221222221111111111", "positions_angstrom": [[5.39, 8.342, 5.886], [2.246, 3.444, 5.97], [2.34, 6.485, 7.954], [3.769, 7.753, 11.088], [9.172, 5.188, 10.771], [3.682, 8.393, 12.568], [1.194, 2.421, 5.253], [0.856, 8.887, 6.469], [7.791, 4.488, 10.14], [4.861, 2.137, 6.585], [2.404, 6.354, 6.325], [0.125, 1.775, 7.578], [9.431, 9.926, 10.47], [1.341, 10.381, 6.031], [5.27, 7.155, 8.202], [6.27, 3.005, 6.597], [5.158, 4.375, 8.445], [3.222, 3.767, 9.988], [1.612, 1.198, 11.265], [2.506, 5.879, 14.483], [3.773, 2.955, 5.678], [7.704, 4.504, 8.481], [2.365, 2.519, 17.842], [1.379, 5.203, 11.154], [3.962, 6.274, 5.957], [1.108, 8.76, 8.066], [2.453, 8.069, 10.175], [6.443, 4.4, 7.45], [5.823, 9.786, 6.5], [7.312, 9.922, 5.911], [7.083, 0.454, 10.143], [1.628, 7.661, 5.73], [3.207, 4.501, 14.117], [6.8, 1.83, 10.937], [0.986, 2.712, 8.558], [5.941, 8.342, 9.058], [6.418, 5.698, 6.458], [5.719, 9.681, 8.129], [9.663, 8.061, 12.326], [8.707, 2.033, 14.471], [4.353, 1.982, 8.136], [0.433, 1.247, 6.074], [5.031, 0.62, 6.027], [8.786, 10.09, 6.464], [9.844, 9.589, 11.989], [5.111, 8.386, 10.437], [3.869, 6.144, 11.112], [1.553, 7.498, 8.968], [9.752, 8.802, 6.201], [9.444, 0.815, 5.612], [1.853, 4.984, 5.635], [1.083, 2.562, 13.762], [0.145, 5.231, 10.127], [2.951, 4.822, 11.184], [0.867, 10.277, 11.889], [3.06, 0.774, 11.804], [7.798, 0.944, 13.683], [5.405, 2.477, 10.464], [0.121, 3.906, 9.205], [8.699, 10.322, 8.079], [7.505, 8.408, 9.481], [6.717, 5.329, 10.946], [3.271, 4.095, 12.558], [0.237, 6.672, 9.398], [1.459, 1.646, 9.725], [2.088, 3.343, 7.569], [0.999, 2.432, 12.148], [8.166, 9.926, 9.522], [4.528, 3.131, 9.278], [7.942, 2.918, 10.585], [4.476, 2.222, 16.467], [5.295, 6.881, 6.6], [0.449, 6.088, 16.849], [7.537, 0.638, 22.542], [7.209, 9.388, 20.728], [0.331, 2.409, 18.206], [2.548, 1.404, 16.035], [7.146, 0.202, 14.963], [9.978, 0.643, 22.491], [4.68, 9.395, 20.532], [7.128, 3.28, 16.378], [8.934, 3.896, 15.305], [0.847, 4.138, 21.017], [2.286, 4.137, 22.544], [4.727, 7.643, 22.49], [8.683, 5.888, 22.117], [3.559, 5.098, 17.261], [7.537, 4.138, 22.546], [1.96, 2.388, 20.73], [4.204, 2.071, 18.534], [5.301, 4.32, 16.561], [8.947, 10.48, 13.034], [2.036, 5.995, 18.013], [5.565, 3.624, 18.565], [2.287, 0.637, 22.543], [0.842, 4.387, 18.916], [1.5, 8.575, 14.171], [6.006, 8.653, 16.576], [7.209, 2.39, 20.73], [3.432, 5.888, 22.118], [3.432, 9.387, 22.117], [6.097, 4.14, 21.019], [9.569, 3.85, 17.174], [9.402, 5.491, 18.478], [7.489, 7.429, 15.966], [1.959, 9.388, 20.729], [6.028, 1.006, 18.527], [6.05, 6.07, 16.419], [8.329, 6.862, 17.74], [3.471, 0.151, 17.706], [4.718, 4.568, 14.649], [8.149, 4.155, 19.217], [3.706, 10.422, 14.985], [1.143, 7.642, 18.987], [7.479, 2.596, 18.236], [0.846, 0.638, 21.018], [8.683, 2.389, 22.119], [9.978, 4.144, 22.488], [9.932, 2.396, 20.533], [0.54, 1.785, 16.354], [7.538, 7.638, 22.543], [0.847, 7.639, 21.015], [8.682, 9.388, 22.118], [2.287, 7.637, 22.542], [9.931, 9.398, 20.532], [9.93, 5.897, 20.532], [1.946, 9.415, 18.312], [9.271, 8.552, 15.636], [0.832, 9.686, 16.697], [0.674, 7.863, 15.746], [1.959, 5.887, 20.729], [2.625, 9.96, 13.316], [6.096, 7.638, 21.018], [0.961, 0.57, 18.954], [6.096, 0.638, 21.017], [6.47, 7.536, 14.122], [7.21, 5.888, 20.731], [9.978, 7.644, 22.488], [8.935, 1.279, 17.785], [3.432, 2.388, 22.119], [4.682, 2.394, 20.535], [4.727, 4.142, 22.49], [4.728, 0.64, 22.49], [4.68, 5.897, 20.534], [6.805, 1.516, 12.542], [2.478, 3.07, 14.633], [4.338, 7.3, 15.111], [1.323, 0.989, 14.242], [2.556, 7.772, 16.936], [0.089, 3.724, 14.203], [5.52, 0.108, 16.351], [9.501, 0.281, 15.958], [7.815, 6.665, 12.543], [8.4, 5.69, 14.757]]}, "run_times": ["melt and quench of 2 cells with the learned potential PET-MAD, 64 runs (154 atoms): 2,233 to 4,545 s each on 4 vCPUs (AMD EPYC, Intel Xeon).", "r²SCAN relaxation, 128 runs (154 atoms): 103 to 852 s each on 16 vCPUs (AMD EPYC, Intel Xeon).", "HSE06 single point, 4 runs (154 atoms): 422 to 694 s each on 16 vCPUs (AMD EPYC)."]}